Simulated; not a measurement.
{"formula": "BaCuPS4", "space_group": "I-4", "property": "band gap", "method": {"name": "HSE06, without phonons or spin–orbit coupling, but for the values that name the coupling", "program": "dft", "known_error": "In our tests on 80 compounds of Cu or Ag, HSE06 missed the measured gap by 0.35 eV on average, and was usually too narrow."}, "notes": ["HSE06's band edges were sought on its k-mesh, at points where the ground state's bands lie at or near their edges, and where its own levels pointed to a narrower gap. So a place that symmetry doesn't fix is usually taken from those bands, and is only rough.", "Coordinates of k are in the reciprocal axes of the conventional cell."], "values": {"band_gap_eV": 3.15, "gap_type": "indirect", "valence_top_at": "Γ", "conduction_bottom_at": "near k = (0.79, 0.19, 0)", "least_direct_gap_eV": 3.26, "least_direct_gap_at": "near k = (0.16, 0.76, 0)", "band_gap_with_spin_orbit_eV": 3.14}, "structure": {"cell": {"a": 6.807, "c": 7.751}, "sites": [["Ba", "2a", 0, 0, 0], ["Cu", "2b", 0, 0, 0.5], ["P", "2c", 0, 0.5, 0.25], ["S", "8g", 0.1367, 0.2659, 0.3714]], "relaxed_in": "r²SCAN+rVV10", "starting_structure": "a calculated one from the Alexandria database"}, "ground_state": {"method": "r²SCAN+rVV10", "program": "dft", "energy_above_hull_meV_per_atom": 128, "band_gap_eV": 2.26, "magnetic_order": "none"}, "notes_on_the_results": {"notes": ["The gap with spin–orbit coupling is HSE06's, less the 0.01 eV that the coupling takes from the gap in r²SCAN on this structure."]}, "run_times": {"this_property": ["HSE06 single point with band energies (7 atoms, 4×4×4 k-mesh, bands at 3 k-points): 14 s on 16 vCPUs (AMD EPYC).", "r²SCAN single point, 2 runs (7 atoms): 8 s (4×4×4 k-mesh) and 12 s (6×6×6 k-mesh) on 4 vCPUs (AMD EPYC).", "r²SCAN single point with band energies, 3 runs (7 atoms, 4×4×4 k-mesh): from 9 s (bands at 29 k-points) to 13 s (bands at 55 k-points) on 4 vCPUs (AMD EPYC), summing to 33 s.", "r²SCAN+SOC single point with band energies (7 atoms, 4×4×4 k-mesh, with a search for the band edges over many further k-points): 12 s on 16 vCPUs (AMD EPYC).", "Together these used 10 vCPU-minutes.", "Of these, the runs added for a study of the band edges with spin–orbit coupling (methods run: r²SCAN, r²SCAN+SOC) used 6.7 vCPU-minutes.", "A calculation may also rest on runs that weren't added for it."]}}